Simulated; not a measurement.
{"formula": "V6NiGa", "space_group": "Pm-3", "property": "electric field gradients and quadrupole couplings", "method": {"name": "r²SCAN", "program": "dft", "known_error": "In our tests on 74 crystals, none a known magnet or with a U, 83 quadrupole couplings lay typically 10% from the measured ones, but small ones can be far off, and in four salts with nearly degenerate d orbitals Fe's Mössbauer splittings were mostly 1.6 to 3 times too large."}, "notes": ["The gradients are for atoms at rest. Vzz is the tensor's principal value of largest size. A coupling is the size of eQVzz/h, for the isotope's tabulated quadrupole moment Q (Stone, IAEA, INDC(NDS)-0833, 2021).", "The gradients are those of the magnetic state, whose order, uneven filling of the orbitals or slight distortion can give a site a gradient or an asymmetry that the structure's symmetry forbids. Where it makes a site's atoms differ, the largest is given. An NQR line leaves out the hyperfine field of that order, which would split it."], "caution": "The crystal's structure or ground state is in some doubt; see the notes after the results.", "values": {"sites": {"V": {"Vzz_1e21_V_per_m2": 3.36, "asymmetry": 0.53, "Vzz_axis": "along ⟨100⟩ (towards a neighbouring V)", "isotope": "51V", "quadrupole_coupling_size_MHz": 4.22, "highest_NQR_line_MHz": 0.877}, "Ni": {"Vzz_1e21_V_per_m2": 0.0}, "Ga": {"Vzz_1e21_V_per_m2": 0.0}}}, "structure": {"cell": {"a": 4.696}, "sites": [["V", "6f", 0.2428, 0, 0.5], ["Ni", "1a", 0, 0, 0], ["Ga", "1b", 0.5, 0.5, 0.5]], "relaxed_in": "r²SCAN", "starting_structure": "a calculated one from the Open Quantum Materials Database"}, "ground_state": {"method": "r²SCAN", "program": "dft", "energy_above_hull_meV_per_atom": 35, "magnetic_order": "ferromagnetic"}, "notes_on_the_results": {"notes": ["By Löwdin's projections, V's d orbitals hold 4.03 electrons, and dxy + dx²−y² − (dxz + dyz)/2 − dz² is −0.25, with z along the axis of Vzz. These counts move charge from anions to cations, so they compare only between sites with like neighbours, and to about 0.03 electron. A positive imbalance makes Vzz more positive, but uneven p orbitals, which aren't counted, often outweigh it.", "The remaining notes are on the crystal's structure and ground state.", "DFT often gives a metal weak moments that the real one lacks, so this one's may not be real."]}, "run_times": {"this_property": ["r²SCAN single point with electric field gradients, 2 runs (8 atoms, spin-polarised): 22 s (2,000 k-points) and 42 s (4,000 k-points) on 16 vCPUs (AMD EPYC).", "r²SCAN single point (8 atoms, 864 k-points, spin-polarised): 41 s on 4 vCPUs (AMD EPYC).", "Together these used 20 vCPU-minutes."]}}